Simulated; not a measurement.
{"formula": "Sc4SnGeN", "space_group": "Cmcm", "property": "electric field gradients and quadrupole couplings", "method": {"name": "r²SCAN", "program": "dft", "known_error": "In our tests on 74 crystals, none a known magnet or with a U, 83 quadrupole couplings lay typically 10% from the measured ones, but small ones can be far off, and in four salts with nearly degenerate d orbitals Fe's Mössbauer splittings were mostly 1.6 to 3 times too large."}, "notes": ["The gradients are for atoms at rest. Vzz is the tensor's principal value of largest size. A coupling is the size of eQVzz/h, for the isotope's tabulated quadrupole moment Q (Stone, IAEA, INDC(NDS)-0833, 2021). A site's number counts its element's sites in the structure's order.", "Spin–orbit coupling is left out, which can move the gradients at and beside Sn. In our tests it moved some heavy elements' by next to nothing, and Bi's in Bi₂Se₃ by over half.", "The gradients are those of the magnetic state, whose order, uneven filling of the orbitals or slight distortion can give a site a gradient or an asymmetry that the structure's symmetry forbids. Where it makes a site's atoms differ, the largest is given. An NQR line leaves out the hyperfine field of that order, which would split it."], "caution": "Some of these results are doubtful; see the notes after them.", "structure": {"cell": {"a": 6.085, "b": 14.637, "c": 6.089}, "sites": [["Sc", "4c", 0, 0.0869, 0.25], ["Sc", "4c", 0, 0.4051, 0.25], ["Sc", "8d", 0.25, 0.25, 0], ["Sn", "4c", 0, 0.6035, 0.25], ["Ge", "4c", 0, 0.8886, 0.25], ["N", "4c", 0, 0.2472, 0.25]], "relaxed_in": "r²SCAN", "starting_structure": "a calculated one from the Alexandria database"}, "values": {"sites": {"Sc1": {"Vzz_1e21_V_per_m2": -3.2, "asymmetry": 0.48, "Vzz_axis": "along b (towards a neighbouring N)", "isotope": "45Sc", "quadrupole_coupling_size_MHz": 17.0, "highest_NQR_line_MHz": 3.56}, "Sc2": {"Vzz_1e21_V_per_m2": -3.97, "asymmetry": 0.3, "Vzz_axis": "along b (towards a neighbouring N)", "isotope": "45Sc", "quadrupole_coupling_size_MHz": 21.1, "highest_NQR_line_MHz": 4.48}, "Sc3": {"Vzz_1e21_V_per_m2": -8.85, "asymmetry": 0.18, "Vzz_axis": "towards a neighbouring N", "isotope": "45Sc", "quadrupole_coupling_size_MHz": 47.1, "highest_NQR_line_MHz": 10.1}, "Sn": {"Vzz_1e21_V_per_m2": -4.12, "asymmetry": 0.19}, "Ge": {"Vzz_1e21_V_per_m2": -3.29, "asymmetry": 0.06, "isotope": "73Ge", "quadrupole_coupling_size_MHz": 15.6, "highest_NQR_line_MHz": 2.59}, "N": {"Vzz_1e21_V_per_m2": 2.48, "asymmetry": 0.0, "isotope": "14N", "quadrupole_coupling_size_MHz": 1.23, "highest_NQR_line_MHz": 0.92}}}, "ground_state": {"method": "r²SCAN", "program": "dft", "energy_above_hull_meV_per_atom": 51, "magnetic_order": "ferromagnetic", "kind_of_order_is_decided_in_this_method": false}, "notes_on_the_results": {"notes": ["At Sn, Ge and N, a coarser mesh of k-points may change the gradient by up to a quarter, or by 0.04 × 10²¹ V/m² where it is small.", "The remaining notes are on the crystal's structure and ground state.", "The magnetic order is undecided, since the lowest states are too close to rank with confidence. DFT often gives a metal weak moments that the real one lacks, so this one's may not be real."]}, "run_times": {"this_property": ["r²SCAN single point with electric field gradients, 2 runs (14 atoms, spin-polarised): 59 s (320 k-points) and 77 s (864 k-points) on 16 vCPUs (AMD EPYC)."]}}